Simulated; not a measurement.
{"formula": "Cu2ZnGeTe4", "space_group": "I-42m", "property": "lattice thermal conductivity", "of": {"temperature_K": 300}, "method": {"name": "the phonons' Boltzmann equation with three-phonon, four-phonon and isotope scattering but none by electrons, and wave-like tunnelling between branches, on forces from r²SCAN+rVV10", "program": "The DFT code, phono3py 4.13 and FourPhonon 1.3, with our own scripts for the force constants", "known_error": "In our test of r²SCAN near 300 K on 44 crystals that are bonded in three dimensions, it lay typically 13% above single crystals' measured values and 50% above polycrystals', and one in ten was off by a factor of 2. None of those was a metal or a magnet, or held hydrogen."}, "notes": ["The crystal is taken as perfectly ordered, and any mixing of its elements on one kind of site, as in a solid solution, would usually lower the conductivity, and greatly if their masses differ widely.", "The conductivity is a mean over directions, for the perfect lattice as it is at 0 K, whether or not that survives to this temperature.", "The force constants were fitted to the forces in 140 randomly displaced supercells, without the long-range forces of Born charges, which need a gap.", "The strongest bonds set the cubic forces' share, which says little of a loosely held atom.", "The carriers' medians are weighted by the heat that each mode carries, and that of the free path needn't be the product of the other two. These medians follow whichever modes still carry the heat, so more scattering can raise them.", "Branches are counted from the lowest at each wavevector.", "The phonons' mesh has 1,210 wavevectors, and a listed mode's share of the heat is that of all its equivalent wavevectors together. The modes nearest Γ also stand for the longer waves that the mesh misses, so their shares, and those of the lowest frequencies, depend on the mesh. The four-phonon rates are sampled at random, so the lifetime and share of a mode that is scattered mostly that way can be far off.", "Tunnelling between branches is in the conductivity, and is left out of the shares of the heat and of the medians. Tunnelling isn't calculated again for any figure in grains, with one isotope or without four-phonon scattering.", "The grains' walls are taken to scatter every phonon.", "The heat capacity and the diffusivity too are the vibrations' alone.", "The supercells' electrons are smeared by 0.2 eV, which weakens any anomaly that comes from the Fermi surface.", "Wavevectors q are in the reciprocal axes of the conventional cell.", "The values leave out spin–orbit coupling.", "The remaining notes are on the crystal's structure and ground state.", "r²SCAN+rVV10 puts Cu's and Ag's filled d levels too high, so such a compound's gap is typically 0.6 to 1.1 eV too narrow, and can close."], "values": {"conductivity_W_per_m_K": 11, "conductivity_by_axis_W_per_m_K": {"a": 11, "b": 11, "c": 9.7}, "isotopically_pure_conductivity_W_per_m_K": 11, "conductivity_in_100_nm_grains_W_per_m_K": 4.7, "lattice_thermal_diffusivity_mm2_per_s": 7.2, "isochoric_heat_capacity_MJ_per_m3_K": 1.49, "heat_carriers": {"median_free_path_nm": 140, "median_speed_km_per_s": 2.0, "median_lifetime_ps": 77, "percent_of_heat_capacity_that_carries_half_the_heat": 1.1}, "frequency_below_which_heat_is_carried_cm-1": {"50%": 35, "90%": 75}, "percent_of_heat_by_frequency_cm-1": {"0 to 20": 21, "20 to 30": 20, "30 to 40": 19, "40 to 50": 15, "50 to 60": 6, "60 to 70": 6, "70 to 80": 5, "80 to 90": 3, "90 to 100": 2, "over 100": 4}, "percent_of_heat_by_branch": {"1": 27, "2": 25, "3": 24, "4": 2, "5": 2, "6": 4, "7 to 24": 15}, "modes_that_carry_the_most_heat": [{"branch": 3, "at": "q = (1/11, 0, 0)", "equivalent_wavevectors": 4, "frequency_cm-1": 18, "speed_km_per_s": 3.6, "lifetime_ps": 370, "percent_of_heat": 5.0}, {"branch": 3, "at": "q = (1/11, 0, 1/5)", "equivalent_wavevectors": 8, "frequency_cm-1": 30, "speed_km_per_s": 3.8, "lifetime_ps": 140, "percent_of_heat": 4.0}, {"branch": 3, "at": "q = (0, 0, 1/5)", "equivalent_wavevectors": 2, "frequency_cm-1": 20, "speed_km_per_s": 3.6, "lifetime_ps": 350, "percent_of_heat": 2.7}, {"branch": 1, "at": "q = (1/11, 0, 0)", "equivalent_wavevectors": 4, "frequency_cm-1": 12, "speed_km_per_s": 2.3, "lifetime_ps": 460, "percent_of_heat": 2.5}, {"branch": 3, "at": "q = (1/11, 1/11, 0)", "equivalent_wavevectors": 4, "frequency_cm-1": 28, "speed_km_per_s": 3.9, "lifetime_ps": 180, "percent_of_heat": 2.5}, {"branch": 2, "at": "q = (1/11, 0, 0)", "equivalent_wavevectors": 4, "frequency_cm-1": 12, "speed_km_per_s": 2.3, "lifetime_ps": 420, "percent_of_heat": 2.4}, {"branch": 3, "at": "q = (1/11, 1/11, 1/5)", "equivalent_wavevectors": 8, "frequency_cm-1": 37, "speed_km_per_s": 4.0, "lifetime_ps": 84, "percent_of_heat": 2.3}, {"branch": 2, "at": "q = (1/11, 0, 1/5)", "equivalent_wavevectors": 8, "frequency_cm-1": 18, "speed_km_per_s": 2.3, "lifetime_ps": 190, "percent_of_heat": 2.0}], "heat_capacity_weighted_anharmonic_linewidth_percent_of_frequency": 1.1, "cubic_forces_at_classical_thermal_displacements_percent_of_harmonic": 21, "four_phonon_percent_of_heat_carrying_phonons_scattering": 17, "tunnelling_percent_of_conductivity": 1}, "measured": ["Measured: thermal conductivity 3.8 W/(m K) (295 K, less the electrons' part, room-temperature lattice conductivity)."], "structure": {"cell": {"a": 5.994, "c": 11.917}, "sites": [["Cu", "4d", 0, 0.5, 0.25], ["Zn", "2a", 0, 0, 0], ["Ge", "2b", 0, 0, 0.5], ["Te", "8i", 0.2487, 0.2487, 0.3674]], "relaxed_in": "r²SCAN+rVV10", "starting_structure": "a calculated one from the Materials Project"}, "ground_state": {"method": "r²SCAN+rVV10", "program": "dft", "energy_above_hull_meV_per_atom": 14, "magnetic_order": "none"}, "notes_on_the_results": {"notes": ["In r²SCAN+rVV10 the crystal has no gap, or one of under 0.1 eV. Heat that electrons carry, which is most of a good metal's, is left out, and so is their scattering of phonons. In our test, InAs, InSb and black phosphorus, whose calculated gaps are under 0.1 eV, came within 13% of their measured conductivities. Cu, TiC and θ-TaN came within 15% of the lattice's part in published calculations that have that scattering, but W was 4 times as high. Al was about 2 to 3.5 times as high as published even without it. TiN, HfN, TaC and NbC, which were checked for their high values, were 4 to 9 times as high as published lattice parts.", "The conductivity would be 23% higher without four-phonon scattering, and 1% lower in the relaxation-time approximation.", "Our own correction for the longest sound waves, which phono3py's mesh samples poorly, gives 12% of the conductivity.", "A separate calculation of its harmonic spectrum, by frozen waves, found no imaginary mode at its own wavevectors."]}, "run_times": {"this_property": ["Drawing of randomly displaced supercells: 1 s on 4 vCPUs (AMD EPYC).", "r²SCAN+rVV10 single point, 144 runs: from 14 s (32 atoms, 16 k-points) to 73 s (40 atoms, 60 k-points) on 16 vCPUs, summing to 61 min.", "phono3py and FourPhonon, phonon Boltzmann transport with three-phonon scattering and randomly sampled four-phonon processes, after a fit of force constants to given forces (8 atoms, 1,210 three-phonon q-points): 2.4 min on 16 vCPUs (AMD EPYC).", "Together these used 17 vCPU-hours."]}}